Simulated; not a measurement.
{"material": "amorphous Y₀.₆Al₀.₄O₁.₅ on SiGe", "family": "amorphous insulators on silicon, germanium and other cubic channels", "design": {"channel": "SiGe", "host": "Y", "guest": "Al", "share": 0.4, "nitrogen": 0}, "what": "one periodic stack of amorphous Y₀.₆Al₀.₄O₁.₅ and SiGe(001), with two interfaces", "formula": "Al20Y30Ge44O91Si44", "method": "A stack is periodic, with two abrupt interfaces on SiGe(001), and has no native oxide, interlayer, hydrogen or fixed charge. The insulator has just enough extra anions to take the electrons of the faces' cut bonds. The channel is an unstrained, ordered cell of eight atoms, and not a random alloy. The insulator was melted and quenched between the faces by the learned potential PET-MAD, with every mass set to 25 u, under restraints that keep the channel whole, its back bonds free of anions, the anions apart and the film unpolarised. Then r²SCAN relaxed it for up to about eight steps at one k-point, with the channel's inner planes held, and lined up the two sides by the potentials at their atoms. The insulator's edges are medians over 6 cells of the glass alone, which PET-MAD quenched and r²SCAN relaxed. They are from PBE0 with 1/ε∞ of exact exchange, in one snapshot of PET-MAD's zero-point and 300 K vibrations. The channel's edges are HSE06's at r²SCAN's lattice, with the valence edge raised as spin–orbit coupling raises r²SCAN's. The code is our DFT code, but for the channel's lattice and spin–orbit shift and the glass's ε∞, which are VASP's.", "check_against_measurements": {"summary": "This method failed its check, against internal photoemission from one group on 12 channels and photoemission from seven groups on silicon. Between channels, a change in the insulator's conduction edge over the channel's valence edge was 0.68 eV off (root mean square), where 0.5 was allowed and predicting no change gives 0.70. A change of insulator was 0.69 eV off for electrons, against 0.64, and 0.87 for holes, against 0.92. Without silica, both were about twice as far off as predicting no change. Against internal photoemission, the conduction edges of insulators other than silica lay 0.5 eV too low on silicon, on average, and 0.5 eV too high on germanium. Barriers for holes were 0.7 eV too high on average, and Al₂O₃'s and HfO₂'s on silicon 0.9 to 2.3 eV too high. Nine of the alloy channels weren't compared, SiGe among them. The channel's gap, which the barrier for electrons subtracts, is unchecked, as are the density, the permittivity and the bonds.", "properties": {}}, "caveats": ["The potential feels no long-range field, and it sets where the ions near the interface end up, and so the interface's dipole. Melting eight pairs again in r²SCAN moved their mean barriers by up to 0.7 eV, and the standard errors leave that out.", "A stack has a gap if r²SCAN gives it over 0.3 eV at its one k-point. The others are averaged in, and the mean is unsound if they are the majority.", "By our own rule, a cell is partly crystallised if its cations' strongest Bragg peak is over half a perfect crystal's. Glassy ones have 0.15 to 0.4 of it, and some lie between.", "The hybrid's gaps of these glasses can miss those of real films by about 2 eV either way. Silica's is 9.9 eV against a measured 8.9 (Afanas'ev and Stesmans, 2000)."], "this_stack": {"electron_barrier_ev": 1.597, "hole_barrier_ev": 3.727, "r2scan_gap_at_one_k_point_ev": 1.148}, "mean_of_all_stacks": {"electron_barrier_ev": 2.081, "hole_barrier_ev": 3.243, "percent_with_a_gap": 100.0}, "partly_crystallised": false, "strongest_bragg_peak_of_the_cations": 0.217, "mean_atom_of_the_channel_faces": {"bonds_to_insulator_anions": 2.188, "bonds_to_insulator_cations": 0.0, "bonds_along_the_face": 0.0, "share_with_under_four_bonds": 0.0}, "largest_force_left_ev_angstrom": 0.069, "quench_ps": 13.8, "structure_from_learned_potential": {"lattice_angstrom": [[11.106, 0.0, 0.0], [0.0, 11.106, 0.0], [0.0, 0.0, 31.382]], "sites_fractional": [["Si", 0.0321, 0.0338, 0.4494], ["Ge", 0.253, 0.251, 0.4531], ["Si", 0.0009, 0.4901, 0.443], ["Ge", 0.2949, 0.7738, 0.4391], ["Si", 0.4948, 0.9876, 0.4363], ["Ge", 0.7969, 0.2755, 0.4474], ["Si", 0.5304, 0.5346, 0.4464], ["Ge", 0.7348, 0.7654, 0.4386], ["Si", 0.1349, 0.3793, 0.4005], ["Ge", 0.3762, 0.1309, 0.4008], ["Si", 0.13, 0.8853, 0.4042], ["Ge", 0.3929, 0.6226, 0.3956], ["Si", 0.6325, 0.3816, 0.4057], ["Ge", 0.8925, 0.1274, 0.3999], ["Si", 0.6235, 0.8857, 0.3901], ["Ge", 0.8834, 0.6298, 0.4016], ["Si", 0.0123, 0.2544, 0.3549], ["Ge", 0.2476, 0.0059, 0.3552], ["Si", 0.0085, 0.7557, 0.3575], ["Ge", 0.2515, 0.5039, 0.3545], ["Si", 0.508, 0.2551, 0.3581], ["Ge", 0.7573, 0.0113, 0.3532], ["Si", 0.5065, 0.7517, 0.3509], ["Ge", 0.7501, 0.505, 0.3564], ["Si", 0.1223, 0.125, 0.3097], ["Ge", 0.3778, 0.375, 0.3097], ["Si", 0.1223, 0.625, 0.3097], ["Ge", 0.3778, 0.875, 0.3097], ["Si", 0.6223, 0.125, 0.3097], ["Ge", 0.8778, 0.375, 0.3097], ["Si", 0.6223, 0.625, 0.3097], ["Ge", 0.8778, 0.875, 0.3097], ["Si", 0.0027, 0.0, 0.2654], ["Ge", 0.2472, 0.25, 0.2654], ["Si", 0.0027, 0.5, 0.2654], ["Ge", 0.2472, 0.75, 0.2654], ["Si", 0.5027, 0.0, 0.2654], ["Ge", 0.7472, 0.25, 0.2654], ["Si", 0.5027, 0.5, 0.2654], ["Ge", 0.7472, 0.75, 0.2654], ["Si", 0.1223, 0.375, 0.2212], ["Ge", 0.3778, 0.125, 0.2212], ["Si", 0.1223, 0.875, 0.2212], ["Ge", 0.3778, 0.625, 0.2212], ["Si", 0.6223, 0.375, 0.2212], ["Ge", 0.8778, 0.125, 0.2212], ["Si", 0.6223, 0.875, 0.2212], ["Ge", 0.8778, 0.625, 0.2212], ["Si", 0.0027, 0.25, 0.1769], ["Ge", 0.2472, 0.0, 0.1769], ["Si", 0.0027, 0.75, 0.1769], ["Ge", 0.2472, 0.5, 0.1769], ["Si", 0.5027, 0.25, 0.1769], ["Ge", 0.7472, 0.0, 0.1769], ["Si", 0.5027, 0.75, 0.1769], ["Ge", 0.7472, 0.5, 0.1769], ["Si", 0.1223, 0.125, 0.1327], ["Ge", 0.3778, 0.375, 0.1327], ["Si", 0.1223, 0.625, 0.1327], ["Ge", 0.3778, 0.875, 0.1327], ["Si", 0.6223, 0.125, 0.1327], ["Ge", 0.8778, 0.375, 0.1327], ["Si", 0.6223, 0.625, 0.1327], ["Ge", 0.8778, 0.875, 0.1327], ["Si", 0.0066, 0.0001, 0.0881], ["Ge", 0.2496, 0.2437, 0.0856], ["Si", 0.0064, 0.5021, 0.0881], ["Ge", 0.2523, 0.743, 0.0881], ["Si", 0.5041, 0.0013, 0.0881], ["Ge", 0.7438, 0.2543, 0.0875], ["Si", 0.5069, 0.5011, 0.0872], ["Ge", 0.7424, 0.7544, 0.0872], ["Si", 0.1265, 0.3796, 0.0418], ["Ge", 0.3951, 0.1312, 0.04], ["Si", 0.1273, 0.8691, 0.046], ["Ge", 0.3934, 0.633, 0.0411], ["Si", 0.6127, 0.3713, 0.0404], ["Ge", 0.8919, 0.1392, 0.0459], ["Si", 0.6132, 0.8748, 0.0406], ["Ge", 0.8858, 0.6352, 0.0464], ["Si", 0.9901, 0.2771, 0.9969], ["Ge", 0.2715, 0.9695, 0.0004], ["Si", 0.0016, 0.7611, 0.9999], ["Ge", 0.283, 0.4779, 0.9985], ["Si", 0.5086, 0.2536, 0.9809], ["Ge", 0.7451, 0.0361, 0.0026], ["Si", 0.4739, 0.7632, 0.9817], ["Ge", 0.7747, 0.4901, 0.0044], ["O", 0.5644, 0.0618, 0.472], ["Y", 0.5699, 0.2686, 0.6235], ["Y", 0.2946, 0.3646, 0.6689], ["Al", 0.7944, 0.3297, 0.6931], ["O", 0.1066, 0.5822, 0.7288], ["O", 0.2587, 0.5189, 0.9413], ["O", 0.3729, 0.3524, 0.975], ["O", 0.1429, 0.2439, 0.6623], ["Al", 0.4783, 0.1819, 0.8583], ["Al", 0.1496, 0.6626, 0.5126], ["O", 0.5504, 0.1396, 0.5703], ["O", 0.5635, 0.4352, 0.5873], ["O", 0.2057, 0.5708, 0.8235], ["O", 0.1543, 0.0786, 0.5503], ["O", 0.8888, 0.1722, 0.8611], ["Al", 0.1661, 0.7238, 0.8347], ["O", 0.1995, 0.0172, 0.9504], ["O", 0.9105, 0.6102, 0.576], ["O", 0.5347, 0.8232, 0.814], ["O", 0.6805, 0.6826, 0.5508], ["O", 0.4324, 0.8193, 0.64], ["O", 0.585, 0.3453, 0.9454], ["O", 0.3554, 0.5443, 0.6835], ["O", 0.9901, 0.4356, 0.8069], ["Y", 0.851, 0.7823, 0.5442], ["O", 0.2934, 0.2796, 0.5071], ["Y", 0.7598, 0.2598, 0.9269], ["O", 0.3984, 0.0813, 0.6379], ["O", 0.3531, 0.8469, 0.9701], ["Al", 0.8828, 0.5419, 0.9104], ["O", 0.2863, 0.362, 0.7466], ["O", 0.8313, 0.1075, 0.7813], ["Al", 0.0449, 0.2005, 0.8517], ["O", 0.9093, 0.6932, 0.7031], ["Y", 0.8905, 0.2958, 0.7729], ["O", 0.4574, 0.2604, 0.6905], ["Al", 0.7186, 0.4568, 0.8426], ["O", 0.0628, 0.1706, 0.7934], ["O", 0.055, 0.5066, 0.6397], ["O", 0.9383, 0.8648, 0.9721], ["O", 0.6746, 0.8856, 0.8831], ["O", 0.7622, 0.5616, 0.8036], ["O", 0.1459, 0.3221, 0.8579], ["O", 0.4581, 0.897, 0.5581], ["O", 0.9156, 0.169, 0.5872], ["O", 0.4206, 0.0385, 0.8752], ["Al", 0.1472, 0.6217, 0.9255], ["Y", 0.4888, 0.685, 0.683], ["O", 0.8057, 0.8492, 0.8115], ["O", 0.7351, 0.9406, 0.5764], ["O", 0.8402, 0.6766, 0.8858], ["Y", 0.9699, 0.9801, 0.8027], ["O", 0.0439, 0.2157, 0.9533], ["O", 0.1417, 0.0931, 0.8756], ["O", 0.3536, 0.318, 0.6019], ["O", 0.6797, 0.093, 0.6525], ["Al", 0.7596, 0.7426, 0.6902], ["Y", 0.5937, 0.6535, 0.7881], ["Al", 0.3626, 0.8001, 0.5896], ["O", 0.0392, 0.9803, 0.6591], ["O", 0.3944, 0.739, 0.7441], ["O", 0.8014, 0.2059, 0.4988], ["O", 0.0822, 0.7625, 0.6612], ["Y", 0.9865, 0.0112, 0.93], ["Y", 0.3353, 0.1435, 0.5688], ["O", 0.6905, 0.2587, 0.7262], ["Y", 0.7199, 0.5487, 0.5978], ["Y", 0.5252, 0.3243, 0.756], ["Al", 0.7347, 0.1582, 0.8291], ["Al", 0.4067, 0.1046, 0.6939], ["Al", 0.0868, 0.9346, 0.5405], ["O", 0.7438, 0.8486, 0.4871], ["O", 0.3894, 0.2999, 0.8805], ["O", 0.2869, 0.7101, 0.4905], ["Al", 0.0966, 0.4691, 0.846], ["O", 0.9818, 0.9004, 0.5843], ["O", 0.6514, 0.7321, 0.7294], ["O", 0.6376, 0.1557, 0.9818], ["O", 0.1788, 0.5745, 0.5578], ["O", 0.1151, 0.155, 0.4605], ["O", 0.8142, 0.4176, 0.8856], ["Al", 0.0468, 0.6163, 0.6794], ["O", 0.6178, 0.654, 0.455], ["O", 0.474, 0.515, 0.493], ["O", 0.04, 0.5322, 0.8957], ["O", 0.7688, 0.3666, 0.6403], ["O", 0.9835, 0.0033, 0.4975], ["O", 0.775, 0.5666, 0.953], ["Al", 0.9781, 0.8551, 0.6953], ["Y", 0.0924, 0.1102, 0.7081], ["Y", 0.4553, 0.4647, 0.9143], ["O", 0.5781, 0.8418, 0.9558], ["O", 0.8183, 0.8953, 0.6856], ["O", 0.4892, 0.5063, 0.7678], ["Y", 0.2562, 0.2373, 0.7932], ["O", 0.0733, 0.5657, 0.4774], ["O", 0.0597, 0.7901, 0.5176], ["Y", 0.3826, 0.4708, 0.5546], ["O", 0.0687, 0.6621, 0.9703], ["O", 0.4904, 0.6419, 0.9501], ["O", 0.4445, 0.2063, 0.8039], ["O", 0.8752, 0.3639, 0.9796], ["Y", 0.5209, 0.7364, 0.5182], ["O", 0.0136, 0.7236, 0.8176], ["O", 0.0266, 0.9304, 0.7407], ["O", 0.6337, 0.0472, 0.8074], ["O", 0.0288, 0.3749, 0.5672], ["O", 0.6345, 0.1747, 0.8774], ["O", 0.41, 0.6602, 0.5696], ["O", 0.191, 0.7369, 0.8909], ["Y", 0.293, 0.5626, 0.7522], ["Y", 0.7032, 0.0572, 0.7239], ["Y", 0.5789, 0.0169, 0.9246], ["O", 0.6806, 0.6747, 0.649], ["Y", 0.6576, 0.7051, 0.913], ["O", 0.9167, 0.3823, 0.4638], ["Al", 0.0986, 0.8723, 0.6219], ["O", 0.7968, 0.0571, 0.9453], ["O", 0.911, 0.2115, 0.6965], ["O", 0.5113, 0.0102, 0.7209], ["Y", 0.4015, 0.91, 0.7733], ["Y", 0.2617, 0.9291, 0.887], ["O", 0.7117, 0.3159, 0.8128], ["O", 0.4191, 0.8732, 0.4567], ["Y", 0.6827, 0.0646, 0.5238], ["O", 0.4363, 0.1526, 0.9496], ["Al", 0.8988, 0.7819, 0.8518], ["Al", 0.045, 0.5277, 0.5818], ["Y", 0.9822, 0.3091, 0.6306], ["Y", 0.5545, 0.9655, 0.6159], ["Y", 0.9322, 0.5908, 0.7676], ["Al", 0.6623, 0.9058, 0.8286], ["O", 0.2161, 0.8614, 0.5863], ["O", 0.2431, 0.858, 0.8195], ["O", 0.9773, 0.9075, 0.8713], ["O", 0.2837, 0.0929, 0.7329], ["Y", 0.2567, 0.2158, 0.9262], ["O", 0.5951, 0.5407, 0.8673], ["Y", 0.8536, 0.0236, 0.6239], ["Y", 0.0055, 0.2153, 0.5282], ["O", 0.8642, 0.4384, 0.7252]]}, "structure_after_r2scan": {"lattice_angstrom": [[11.106, 0.0, 0.0], [0.0, 11.106, 0.0], [0.0, 0.0, 31.382]], "sites_fractional": [["Si", 0.0214, 0.0261, 0.4472], ["Ge", 0.2393, 0.2424, 0.4512], ["Si", 0.9901, 0.481, 0.4414], ["Ge", 0.2824, 0.7679, 0.4391], ["Si", 0.4849, 0.9793, 0.4368], ["Ge", 0.787, 0.2692, 0.4455], ["Si", 0.5195, 0.528, 0.4448], ["Ge", 0.7228, 0.7572, 0.4388], ["Si", 0.1268, 0.3739, 0.3995], ["Ge", 0.3709, 0.1266, 0.4011], ["Si", 0.1242, 0.8805, 0.4034], ["Ge", 0.3836, 0.6202, 0.3953], ["Si", 0.6257, 0.3766, 0.4055], ["Ge", 0.8843, 0.1233, 0.3986], ["Si", 0.617, 0.8807, 0.3908], ["Ge", 0.8758, 0.6275, 0.4023], ["Si", 0.0073, 0.2493, 0.354], ["Ge", 0.2445, 0.0022, 0.3549], ["Si", 0.003, 0.7518, 0.3571], ["Ge", 0.2464, 0.4986, 0.3537], ["Si", 0.5034, 0.2512, 0.3576], ["Ge", 0.7514, 0.0051, 0.3527], ["Si", 0.5015, 0.7477, 0.3508], ["Ge", 0.7459, 0.5015, 0.3564], ["Si", 0.1223, 0.125, 0.3097], ["Ge", 0.3778, 0.375, 0.3097], ["Si", 0.1223, 0.625, 0.3097], ["Ge", 0.3778, 0.875, 0.3097], ["Si", 0.6223, 0.125, 0.3097], ["Ge", 0.8778, 0.375, 0.3097], ["Si", 0.6223, 0.625, 0.3097], ["Ge", 0.8778, 0.875, 0.3097], ["Si", 0.0027, 0.0, 0.2654], ["Ge", 0.2472, 0.25, 0.2654], ["Si", 0.0027, 0.5, 0.2654], ["Ge", 0.2472, 0.75, 0.2654], ["Si", 0.5027, 0.0, 0.2654], ["Ge", 0.7472, 0.25, 0.2654], ["Si", 0.5027, 0.5, 0.2654], ["Ge", 0.7472, 0.75, 0.2654], ["Si", 0.1223, 0.375, 0.2212], ["Ge", 0.3778, 0.125, 0.2212], ["Si", 0.1223, 0.875, 0.2212], ["Ge", 0.3778, 0.625, 0.2212], ["Si", 0.6223, 0.375, 0.2212], ["Ge", 0.8778, 0.125, 0.2212], ["Si", 0.6223, 0.875, 0.2212], ["Ge", 0.8778, 0.625, 0.2212], ["Si", 0.0027, 0.25, 0.1769], ["Ge", 0.2472, 0.0, 0.1769], ["Si", 0.0027, 0.75, 0.1769], ["Ge", 0.2472, 0.5, 0.1769], ["Si", 0.5027, 0.25, 0.1769], ["Ge", 0.7472, 0.0, 0.1769], ["Si", 0.5027, 0.75, 0.1769], ["Ge", 0.7472, 0.5, 0.1769], ["Si", 0.1223, 0.125, 0.1327], ["Ge", 0.3778, 0.375, 0.1327], ["Si", 0.1223, 0.625, 0.1327], ["Ge", 0.3778, 0.875, 0.1327], ["Si", 0.6223, 0.125, 0.1327], ["Ge", 0.8778, 0.375, 0.1327], ["Si", 0.6223, 0.625, 0.1327], ["Ge", 0.8778, 0.875, 0.1327], ["Si", 0.0066, 0.9973, 0.0879], ["Ge", 0.2449, 0.2452, 0.086], ["Si", 0.0029, 0.5021, 0.0883], ["Ge", 0.2534, 0.7409, 0.0883], ["Si", 0.5016, 0.0026, 0.0889], ["Ge", 0.7429, 0.2531, 0.0877], ["Si", 0.5057, 0.5002, 0.0867], ["Ge", 0.7407, 0.7543, 0.0877], ["Si", 0.1122, 0.3714, 0.0416], ["Ge", 0.3815, 0.1236, 0.0408], ["Si", 0.1233, 0.8599, 0.0457], ["Ge", 0.3835, 0.6228, 0.0391], ["Si", 0.6043, 0.3625, 0.0403], ["Ge", 0.882, 0.1274, 0.0453], ["Si", 0.6029, 0.8688, 0.0429], ["Ge", 0.8769, 0.6275, 0.0457], ["Si", 0.9766, 0.2634, 0.997], ["Ge", 0.2651, 0.9599, 0.9991], ["Si", 0.9968, 0.7498, 0.0004], ["Ge", 0.2669, 0.464, 0.9981], ["Si", 0.4855, 0.2359, 0.9835], ["Ge", 0.728, 0.0235, 0.0043], ["Si", 0.4691, 0.7473, 0.9828], ["Ge", 0.7661, 0.4763, 0.0049], ["O", 0.5503, 0.0504, 0.4743], ["Y", 0.5413, 0.2457, 0.6211], ["Y", 0.2653, 0.3394, 0.6652], ["Al", 0.7656, 0.3001, 0.6912], ["O", 0.0786, 0.5585, 0.7265], ["O", 0.2403, 0.4992, 0.9403], ["O", 0.3517, 0.334, 0.9758], ["O", 0.1064, 0.2274, 0.6636], ["Al", 0.454, 0.1591, 0.8583], ["Al", 0.1314, 0.6508, 0.512], ["O", 0.5311, 0.1162, 0.5687], ["O", 0.5385, 0.411, 0.5833], ["O", 0.1777, 0.5498, 0.8206], ["O", 0.133, 0.0584, 0.5494], ["O", 0.8632, 0.1482, 0.8589], ["Al", 0.1392, 0.7029, 0.8321], ["O", 0.1855, 0.9979, 0.9495], ["O", 0.8833, 0.5861, 0.5738], ["O", 0.503, 0.8019, 0.8086], ["O", 0.6536, 0.6676, 0.5501], ["O", 0.407, 0.7969, 0.6384], ["O", 0.5621, 0.3273, 0.9468], ["O", 0.3273, 0.5168, 0.6809], ["O", 0.9615, 0.4138, 0.8068], ["Y", 0.8257, 0.7626, 0.5441], ["O", 0.2823, 0.2669, 0.5057], ["Y", 0.7302, 0.2381, 0.9287], ["O", 0.3713, 0.059, 0.6348], ["O", 0.369, 0.8558, 0.9679], ["Al", 0.8613, 0.5174, 0.909], ["O", 0.2651, 0.3368, 0.7458], ["O", 0.7988, 0.0859, 0.7798], ["Al", 0.0191, 0.1787, 0.8498], ["O", 0.8788, 0.6678, 0.7018], ["Y", 0.8548, 0.2753, 0.7744], ["O", 0.4276, 0.2366, 0.6877], ["Al", 0.6922, 0.4343, 0.8424], ["O", 0.0329, 0.1466, 0.7916], ["O", 0.0266, 0.4859, 0.6375], ["O", 0.9323, 0.8525, 0.9726], ["O", 0.6227, 0.8588, 0.8826], ["O", 0.7352, 0.5324, 0.8008], ["O", 0.1228, 0.299, 0.8542], ["O", 0.4248, 0.8785, 0.557], ["O", 0.8842, 0.1506, 0.5839], ["O", 0.3881, 0.0212, 0.8766], ["Al", 0.1282, 0.601, 0.9243], ["Y", 0.46, 0.6588, 0.6802], ["O", 0.7721, 0.8277, 0.8137], ["O", 0.7108, 0.9213, 0.5768], ["O", 0.8172, 0.6503, 0.8831], ["Y", 0.9347, 0.9591, 0.8019], ["O", 0.0331, 0.2003, 0.9542], ["O", 0.1124, 0.0726, 0.8755], ["O", 0.3303, 0.2939, 0.5995], ["O", 0.6481, 0.0728, 0.6513], ["Al", 0.73, 0.7175, 0.688], ["Y", 0.5678, 0.6295, 0.7864], ["Al", 0.3345, 0.7775, 0.5885], ["O", 0.0115, 0.9579, 0.6585], ["O", 0.3601, 0.7141, 0.7396], ["O", 0.7877, 0.197, 0.4967], ["O", 0.0492, 0.7406, 0.6594], ["Y", 0.965, 0.9957, 0.9292], ["Y", 0.3163, 0.119, 0.5649], ["O", 0.6601, 0.2393, 0.7261], ["Y", 0.6918, 0.5269, 0.5942], ["Y", 0.4888, 0.301, 0.7537], ["Al", 0.706, 0.135, 0.8306], ["Al", 0.3773, 0.0809, 0.6908], ["Al", 0.0606, 0.9176, 0.5387], ["O", 0.7315, 0.8396, 0.4876], ["O", 0.3691, 0.2801, 0.881], ["O", 0.2686, 0.7062, 0.4911], ["Al", 0.0724, 0.4468, 0.8444], ["O", 0.9556, 0.886, 0.5829], ["O", 0.6218, 0.7073, 0.7271], ["O", 0.6162, 0.1368, 0.9827], ["O", 0.1546, 0.5594, 0.557], ["O", 0.1042, 0.1454, 0.4607], ["O", 0.7885, 0.3947, 0.8853], ["Al", 0.0168, 0.5937, 0.6775], ["O", 0.6069, 0.6459, 0.4556], ["O", 0.4564, 0.5075, 0.4907], ["O", 0.0195, 0.5095, 0.8952], ["O", 0.7386, 0.345, 0.6391], ["O", 0.9681, 0.9916, 0.4945], ["O", 0.7627, 0.5493, 0.9531], ["Al", 0.9468, 0.832, 0.6938], ["Y", 0.0576, 0.0882, 0.7076], ["Y", 0.4332, 0.4447, 0.9145], ["O", 0.5919, 0.8099, 0.9619], ["O", 0.7881, 0.87, 0.6826], ["O", 0.4624, 0.4851, 0.7645], ["Y", 0.2281, 0.2108, 0.7914], ["O", 0.0674, 0.5495, 0.4762], ["O", 0.0336, 0.7727, 0.5167], ["Y", 0.3615, 0.4475, 0.5509], ["O", 0.0654, 0.6523, 0.9706], ["O", 0.4673, 0.6304, 0.9476], ["O", 0.4148, 0.1848, 0.804], ["O", 0.8611, 0.3479, 0.979], ["Y", 0.4931, 0.7204, 0.5168], ["O", 0.9858, 0.7025, 0.8151], ["O", 0.9897, 0.9076, 0.7398], ["O", 0.6035, 0.0277, 0.8095], ["O", 0.009, 0.3543, 0.5663], ["O", 0.6085, 0.149, 0.8795], ["O", 0.3859, 0.6385, 0.5684], ["O", 0.1691, 0.7144, 0.8881], ["Y", 0.2652, 0.5382, 0.7494], ["Y", 0.6738, 0.0378, 0.7216], ["Y", 0.5447, 0.9875, 0.9289], ["O", 0.6518, 0.6468, 0.6473], ["Y", 0.6375, 0.6808, 0.9127], ["O", 0.9042, 0.3759, 0.4631], ["Al", 0.0698, 0.852, 0.6206], ["O", 0.7768, 0.0378, 0.9465], ["O", 0.8702, 0.1721, 0.6898], ["O", 0.4818, 0.99, 0.7192], ["Y", 0.3675, 0.8839, 0.7685], ["Y", 0.2321, 0.9096, 0.8844], ["O", 0.6822, 0.2917, 0.8144], ["O", 0.4068, 0.8658, 0.4573], ["Y", 0.6756, 0.0508, 0.5232], ["O", 0.4161, 0.1349, 0.9502], ["Al", 0.8744, 0.7589, 0.8507], ["Al", 0.0209, 0.5083, 0.5796], ["Y", 0.9501, 0.2912, 0.6285], ["Y", 0.5298, 0.9429, 0.6129], ["Y", 0.9069, 0.5652, 0.7659], ["Al", 0.625, 0.8836, 0.8283], ["O", 0.188, 0.8373, 0.5861], ["O", 0.2142, 0.8377, 0.8165], ["O", 0.9511, 0.8851, 0.8708], ["O", 0.2525, 0.0696, 0.7296], ["Y", 0.2383, 0.1938, 0.9257], ["O", 0.5701, 0.5181, 0.8662], ["Y", 0.8268, 0.0088, 0.6242], ["Y", 0.9853, 0.1985, 0.5263], ["O", 0.8473, 0.4038, 0.7226]]}, "definitions": "The barrier for holes is the channel's valence edge less the insulator's, and that for electrons is the insulator's conduction edge less the channel's. By our own rule, the glass's valence edge passes over one filled level for every 20 anions, which in oxides usually puts it 0.2 to 0.7 eV under the highest, and with nitrogen can put it further. Its conduction edge passes over up to as many empty levels that are spread over fewer than ten atoms.", "run_times": ["r²SCAN and HSE06 on the channel's crystal in our DFT code (8 atoms): 40 s on 16 vCPUs (AMD EPYC).", "melt, quench and vibrations of the glass with PET-MAD, 6 runs (105 atoms): 1,989 to 2,184 s each on 4 vCPUs (AMD EPYC).", "r²SCAN relaxation of the glass in our DFT code, 6 runs (105 atoms): 94 to 702 s each on 16 vCPUs (AMD EPYC, Intel Xeon).", "levels of the glass in our DFT code, once with HSE06 and twice with dielectric-dependent PBE0, 6 runs (105 atoms): 182 to 399 s each on 16 vCPUs (AMD EPYC, Intel Xeon).", "melt and quench of the insulator on the channel with PET-MAD, 10 runs (229 atoms): 606 to 3,458 s each on 16 vCPUs (AMD EPYC, Intel Xeon).", "r²SCAN relaxation of the stack in our DFT code, 10 runs (229 atoms): 136 to 400 s each on 16 vCPUs (AMD EPYC, Intel Xeon)."]}